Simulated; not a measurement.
{"formula": "Ru6SiP3", "space_group": "P2_1/m", "property": "electric field gradients and quadrupole couplings", "method": {"name": "r²SCAN", "program": "dft", "known_error": "In our tests on 74 crystals, 83 quadrupole couplings of various elements lay typically 10% from the measured ones, and within 25% four times in five, though small ones can be far off."}, "notes": ["The gradients are for atoms at rest. Vzz is the tensor's principal value of largest size. A coupling is the size of eQVzz/h, for the isotope's tabulated quadrupole moment Q (Stone, IAEA, INDC(NDS)-0833, 2021). A site's number counts its element's sites in the structure's order."], "caution": "Some of these results are doubtful; see the notes after them.", "values": {"sites": {"Ru1": {"Vzz_1e21_V_per_m2": -4.7, "asymmetry": 0.22, "Vzz_axis": "at 37° to its shortest bond (to P)", "isotope": "101Ru", "quadrupole_coupling_size_MHz": 52.3, "highest_NQR_line_MHz": 15.5}, "Ru2": {"Vzz_1e21_V_per_m2": 2.79, "asymmetry": 0.74, "Vzz_axis": "at 67° to its shortest bond (to P)", "isotope": "101Ru", "quadrupole_coupling_size_MHz": 31.0, "highest_NQR_line_MHz": 8.56}, "Ru3": {"Vzz_1e21_V_per_m2": 2.79, "asymmetry": 0.8, "Vzz_axis": "at 53° to its shortest bond (to P)", "isotope": "101Ru", "quadrupole_coupling_size_MHz": 31.0, "highest_NQR_line_MHz": 8.48}, "Ru4": {"Vzz_1e21_V_per_m2": -3.39, "asymmetry": 0.65, "Vzz_axis": "towards a neighbouring P", "isotope": "101Ru", "quadrupole_coupling_size_MHz": 37.7, "highest_NQR_line_MHz": 10.6}, "Ru5": {"Vzz_1e21_V_per_m2": -8.74, "asymmetry": 0.39, "Vzz_axis": "at 16° to its shortest bond (to P)", "isotope": "101Ru", "quadrupole_coupling_size_MHz": 97.3, "highest_NQR_line_MHz": 28.4}, "Ru6": {"Vzz_1e21_V_per_m2": 4.9, "asymmetry": 0.17, "Vzz_axis": "at 69° to its shortest bond (to Si)", "isotope": "101Ru", "quadrupole_coupling_size_MHz": 54.5, "highest_NQR_line_MHz": 16.3}, "Si": {"Vzz_1e21_V_per_m2": -4.47, "asymmetry": 0.56}, "P1": {"Vzz_1e21_V_per_m2": -2.69, "asymmetry": 0.47}, "P2": {"Vzz_1e21_V_per_m2": 4.84, "asymmetry": 0.33}, "P3": {"Vzz_1e21_V_per_m2": 4.44, "asymmetry": 0.13}}}, "structure": {"cell": {"a": 8.72, "b": 3.658, "c": 8.946, "beta": 105.36}, "sites": [["Ru", "2e", 0.046, 0.25, 0.3935], ["Ru", "2e", 0.2395, 0.25, 0.1935], ["Ru", "2e", 0.2384, 0.25, 0.7001], ["Ru", "2e", 0.5456, 0.25, 0.3993], ["Ru", "2e", 0.5531, 0.25, 0.9048], ["Ru", "2e", 0.887, 0.25, 0.0678], ["Si", "2e", 0.9504, 0.25, 0.7947], ["P", "2e", 0.3094, 0.25, 0.963], ["P", "2e", 0.6153, 0.25, 0.668], ["P", "2e", 0.8141, 0.25, 0.4625]], "relaxed_in": "r²SCAN", "starting_structure": "a calculated one from the Alexandria database"}, "ground_state": {"method": "r²SCAN", "program": "dft", "energy_above_hull_meV_per_atom": 105, "magnetic_order": "none"}, "notes_on_the_results": {"notes": ["By Löwdin's projections, Ru1's d orbitals hold 7.50 electrons, and dxy + dx²−y² − (dxz + dyz)/2 − dz² is −0.03, with z along the axis of Vzz; Ru5's d orbitals hold 7.43 electrons, and dxy + dx²−y² − (dxz + dyz)/2 − dz² is −0.06, with z along the axis of Vzz; Ru6's d orbitals hold 7.49 electrons, and dxy + dx²−y² − (dxz + dyz)/2 − dz² is +0.13, with z along the axis of Vzz. These counts move charge from anions to cations, so they compare only between sites with like neighbours, and to about 0.03 electron. A positive imbalance makes Vzz more positive, but uneven p orbitals, which aren't counted, often outweigh it.", "At Si, P1, P2 and P3, a coarser mesh of k-points may change the gradient by up to a quarter, or by 0.04 × 10²¹ V/m² where it is small."]}, "run_times": {"this_property": ["r²SCAN single point with electric field gradients, 2 runs (20 atoms): 38 s (336 k-points) and 93 s (700 k-points) on 16 vCPUs (Intel Xeon).", "r²SCAN single point (20 atoms, 336 k-points): 43 s on 16 vCPUs (Intel Xeon).", "Together these used 46 vCPU-minutes."]}}